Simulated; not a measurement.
{"formula": "ScSeBr", "space_group": "Pmmn", "property": "relaxed structure and formation energy", "method": {"name": "r²SCAN+rVV10", "program": "dft", "known_error": "On layered crystals in our tests, it missed measured formation enthalpies by 0.08 eV per atom and volumes by 1.9% on average. Its competing phases and elements may have used any of our builds. Put on one zero, their energies agreed within 0.13 meV per atom in nine of ten, but about one magnetic run in fifty ended in another state."}, "notes": ["The hull is built from a list of measured and predicted phases of these elements, in the same method. Most of those were relaxed by a learned potential and then loosely by DFT, which in a few left the potential's cell as it was.", "In our tests the cohesive energies of 22 transition metals missed by 0.4 eV per atom on average, and a compound carries its elements' errors in proportion.", "The formation energy is relative to hcp Sc (ferromagnetic in r²SCAN+rVV10, unlike the real metal; the moments lower that metal by about 40 meV per Sc atom), trigonal Se and solid Br₂.", "Our list of phases has no other structure of this formula, so none was compared.", "The gap in r²SCAN+rVV10 is typically 20 to 30% too narrow, by our tests."], "values": {"formation_energy_eV_per_atom": -1.964, "energy_above_hull_meV_per_atom": 2, "cohesive_energy_eV_per_atom": 4.76, "band_gap_eV": 1.78, "gap_is_direct": false, "least_direct_gap_eV": 1.8, "density_g_per_cm3": 4.23, "volume_Å3_per_atom": 26.67, "magnetic_order": "none", "dimensions_of_bonding": 2, "is_polar": false, "nearest_neighbours_Å": {"Sc–Br": 2.66, "Sc–Se": 2.69}, "neighbours": {"Sc": "2 Br at 2.66 Å and 4 Se at 2.69 Å [ScBr₂Se₄ octahedron]", "Se": "4 Sc at 2.69 Å", "Br": "2 Sc at 2.66 Å (92° apart)"}, "shortest_distances_of_other_pairs_Å": {"Sc–Sc": 3.82}, "lowest_mixture_of_other_formulas": [{"formula": "Sc2Se3", "space_group": "Fddd", "share_of_atoms": 0.556, "formation_energy_eV_per_atom": -1.976, "structure_is_from": "the Materials Project"}, {"formula": "ScBr3", "space_group": "R-3", "share_of_atoms": 0.444, "formation_energy_eV_per_atom": -1.954, "structure_is_by_analogy": true}], "energy_above_that_mixture_meV_per_atom": 2}, "structure": {"origin_choice": 2, "cell": {"a": 3.82, "b": 5.36, "c": 7.816}, "sites": [["Sc", "2a", 0.25, 0.25, 0.1339], ["Se", "2b", 0.25, 0.75, 0.1093], ["Br", "2b", 0.25, 0.75, 0.6301]], "relaxed_in": "r²SCAN+rVV10", "before_relaxation": {"source": "a calculated one, made by putting other elements into a structure from the Materials Project or the Crystallography Open Database and relaxing it with the learned potential PET-OMat", "space_group": "Pmmn", "origin_choice": 2, "cell": {"a": 3.847, "b": 5.398, "c": 8.917}, "sites": [["Sc", "2a", 0.25, 0.25, 0.1195], ["Se", "2b", 0.25, 0.75, 0.0951], ["Br", "2b", 0.25, 0.75, 0.6714]]}}, "notes_on_the_results": {"notes": ["DFT reaches this structure both by itself and after a learned potential has taken the relaxation's first steps. No distortion of lower symmetry was looked for, except any that an order of spins or orbitals brings, so the crystal may be unstable against one.", "Through its 4 Se and 2 Br, Sc shares edges with 6 Sc, and corners with 2 Sc (Sc–Se–Sc 172°).", "The strongest bonds, judged by their lengths, form layers, and the shortest contact between those is Br–Br at 3.87 Å.", "No moments survive from a start with parallel spins.", "The band gap is indirect, from Γ to the zone-boundary point k = (0.5, 0, 0). The least direct gap lies at Γ. Here k is in the reciprocal axes of the conventional cell."]}, "run_times": {"relaxation_and_ground_state": ["r²SCAN+rVV10 single point, 2 runs (6 atoms, 48 k-points, spin-polarised): 5 to 6 s each on 4 vCPUs (AMD EPYC 9R45).", "r²SCAN+rVV10 relaxation, 4 runs (6 atoms): from 5 s (36 k-points, 6 steps) to 13 s (240 k-points, 2 steps) on 4 vCPUs, summing to 36 s.", "r²SCAN+rVV10 single point with band energies, 2 runs (6 atoms, 60 k-points): 10 s (bands at 87 k-points) and 10 s (bands at 8 k-points) on 4 vCPUs (Intel Xeon).", "Together these used 4.5 vCPU-minutes."]}}